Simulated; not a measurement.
{"formula": "Hf2Bi", "space_group": "I4/mmm", "property": "plasma frequency and Fermi velocity", "method": {"name": "r²SCAN", "program": "The DFT code and BoltzTraP2 26.3.1", "known_error": "In our tests on 28 metals, its plasma frequencies missed the measured ones by 13% in the median and were mostly too high, most of all in the magnets Fe and FeSn, at 1.7 and 2.6 times the measured."}, "notes": ["BoltzTraP2 interpolated the bands from 164 irreducible k-points. The sums over the Fermi surface are at 300 K, without spin–orbit coupling. The plasma frequency is Drude's, unscreened. All electrons are taken to have one mean free path λ, which isn't calculated. Correlations that make electrons heavier are left out.", "These are the figures of the magnetic order that is given, and can change much with that order."], "values": {"plasma_frequency_eV": 3.18, "rms_fermi_velocity_1e5_m_per_s": 3.86, "resistivity_times_mean_free_path_1e-16_ohm_m2": 20.8, "lowest_plasma_frequency_eV": 2.91, "highest_plasma_frequency_eV": 3.66, "resistivity_times_mean_free_path_along_best_axis_1e-16_ohm_m2": 17.0, "resistivity_times_mean_free_path_along_worst_axis_1e-16_ohm_m2": 23.4}, "structure": {"cell": {"a": 3.753, "c": 9.719}, "sites": [["Hf", "4e", 0, 0, 0.3352], ["Bi", "2a", 0, 0, 0]], "relaxed_in": "r²SCAN", "starting_structure": "a calculated one from the Open Quantum Materials Database"}, "ground_state": {"method": "r²SCAN", "program": "dft", "energy_above_hull_meV_per_atom": 41, "magnetic_order": "antiferromagnetic"}, "notes_on_the_results": {"notes": ["The plasma frequency is 2.91 eV in the ab plane and 3.66 along c, with a root mean square of 3.18. On their own k-mesh, these sums have 0.59 states per eV and atom at the Fermi level.", "The resistivity times λ is 23.4 × 10⁻¹⁶ Ω m² in the ab plane and 17.0 along c, with a harmonic mean of 20.8.", "The remaining notes are on the crystal's structure and ground state.", "The crystal lies 41 meV per atom above another structure of this formula, one from the Materials Project in space group C2/m.", "Each spin is spread over several atoms or lies between them. The spin density's absolute value adds up to 0.46 μB per formula unit, and the moments within atomic spheres, without their signs, to 0.29. The state that counts as parallel spins has a net moment of 0.39 μB per formula unit. DFT often gives a metal weak moments that the real one lacks, so this one's may not be real."]}, "run_times": {"this_property": ["r²SCAN single point with band energies, 3 runs (6 atoms, 1,600 k-points, spin-polarised): from 78 s (bands at 320 k-points) to 3.2 min (bands at 72 k-points) on 4 vCPUs (Intel Xeon), summing to 7.6 min.", "BoltzTraP2, band interpolation and Boltzmann transport, 2 runs (6 atoms, 10 bands): 8 s (72 irreducible k-points) and 10 s (164 irreducible k-points) on 4 vCPUs (AMD EPYC).", "Together these used 32 vCPU-minutes."]}}